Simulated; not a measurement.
{"formula": "BeO", "space_group": "Pm-3n", "property": "Bader charges", "method": {"name": "r²SCAN, with Bader's analysis of the density", "program": "our DFT code", "known_error": "In our tests on over 100 crystals, our DFT code's and VASP's mean charges of an element differed by 0.01 e in the median, and by about 0.3 e at most, in perchlorates, where our DFT code's match a calculation with all the electrons."}, "notes": ["A Bader charge is not an oxidation state: in a salt it's usually smaller, and in an alloy it also counts how the atoms share the space.", "Our own script averages the atoms' charges, and gives any maximum of the density on a bond between two like atoms of a non-metal or metalloid to those atoms.", "The remaining notes are on the crystal's structure and ground state.", "The gap in r²SCAN is typically 20 to 30% too narrow, by our tests."], "caution": "The crystal's structure or ground state is in some doubt; see the notes after the results.", "values": {"mean_charges_e": {"Be": 1.76, "O": -1.76}, "mean_basin_volumes_Å3": {"Be": 1.4, "O": 15.2}}, "structure": {"cell": {"a": 4.642}, "sites": [["Be", "6c", 0.25, 0, 0.5], ["O", "6d", 0.25, 0.5, 0]], "relaxed_in": "r²SCAN", "starting_structure": "a calculated one from the Alexandria database"}, "ground_state": {"method": "r²SCAN", "program": "our DFT code", "energy_above_hull_meV_per_atom": 114, "magnetic_order": "none"}, "notes_on_the_results": {"notes": ["The remaining notes are on the crystal's structure and ground state.", "The crystal lies 114 meV per atom above another structure of this formula, a measured one (COD 9008861) in space group P6_3mc."]}, "run_times": {"this_property": ["Our DFT code, r²SCAN single point with Bader charges (12 atoms, 500 k-points): 6 s on 4 vCPUs (AMD EPYC)."]}}